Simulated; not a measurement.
{"formula": "NiRuZnGa", "space_group": "Pmmm", "property": "relaxed structure and formation energy", "method": {"name": "r²SCAN", "program": "dft", "known_error": "On alloys and other crystals with few anions or none in our tests, it missed measured formation enthalpies by 0.05 eV per atom and volumes by 1.5% on average. Its competing phases and elements may have used any of our builds. Put on one zero, their energies agreed within 0.13 meV per atom in nine of ten, but about one magnetic run in fifty ended in another state."}, "notes": ["A learned potential took the relaxation's first steps, and DFT finished it. No distortion of lower symmetry was looked for, except any that an order of spins or orbitals brings, so the crystal may be unstable against one.", "The hull is built from a list of measured and predicted phases of these elements, in the same method. Most of those were relaxed by a learned potential and then loosely by DFT, which in a few left the potential's cell as it was.", "In our tests the cohesive energies of 22 transition metals missed by 0.4 eV per atom on average, and a compound carries its elements' errors in proportion.", "The states at the Fermi level are averaged over about 0.1 eV.", "Our list of phases has no other structure of this formula, so none was compared."], "structure": {"cell": {"a": 3.098, "b": 4.01, "c": 4.073}, "sites": [["Ni", "1a", 0, 0, 0], ["Ru", "1g", 0, 0.5, 0.5], ["Zn", "1f", 0.5, 0.5, 0], ["Ga", "1d", 0.5, 0, 0.5]], "relaxed_in": "r²SCAN", "before_relaxation": {"source": "a calculated one from the Alexandria database", "space_group": "Pmmm", "cell": {"a": 3.135, "b": 4.057, "c": 4.129}, "sites": [["Ni", "1a", 0, 0, 0], ["Ru", "1g", 0, 0.5, 0.5], ["Zn", "1f", 0.5, 0.5, 0], ["Ga", "1d", 0.5, 0, 0.5]]}}, "values": {"formation_energy_eV_per_atom": -0.3, "energy_above_hull_meV_per_atom": 8, "cohesive_energy_eV_per_atom": 4.11, "band_gap_eV": 0.0, "states_at_fermi_level_per_eV_per_atom": 0.37, "unenhanced_sommerfeld_coefficient_mJ_per_K2_per_mol_of_atoms": 0.86, "density_g_per_cm3": 9.68, "volume_Å3_per_atom": 12.65, "magnetic_order": "none", "dimensions_of_bonding": 3, "is_polar": false, "nearest_neighbours_Å": {"Ni–Zn": 2.53, "Ru–Ga": 2.53}, "neighbours": {"Ni": "4 Zn at 2.53 Å, 4 Ga at 2.56 Å and 4 Ru at 2.86 Å", "Ru": "4 Ga at 2.53 Å, 4 Zn at 2.56 Å, 4 Ni at 2.86 Å and 2 Ru at 3.10 Å", "Zn": "4 Ni at 2.53 Å, 4 Ru at 2.56 Å and 4 Ga at 2.86 Å", "Ga": "4 Ru at 2.53 Å, 4 Ni at 2.56 Å and 4 Zn at 2.86 Å"}, "shortest_distances_of_other_pairs_Å": {"Ni–Ni": 3.1, "Zn–Zn": 3.1, "Ga–Ga": 3.1}, "lowest_mixture_of_other_formulas": [{"formula": "NiRu2Ga3", "space_group": "Cmmm", "share_of_atoms": 0.5, "formation_energy_eV_per_atom": -0.408, "structure_is_by_analogy": true}, {"formula": "NiZn", "space_group": "P4/mmm", "share_of_atoms": 0.333, "formation_energy_eV_per_atom": -0.254, "structure_is_from": "the Materials Project"}, {"formula": "RuZn3", "space_group": "I4/mmm", "share_of_atoms": 0.111, "formation_energy_eV_per_atom": -0.175, "structure_is_from": "the Materials Project"}, {"formula": "Ru", "share_of_atoms": 0.056}], "energy_above_that_mixture_meV_per_atom": 8}, "notes_on_the_results": {"notes": ["The formation energy is relative to ferromagnetic fcc Ni, hcp Ru, hcp Zn and α-Ga.", "No lower state came from starting with parallel or opposed spins."]}, "run_times": {"relaxation_and_ground_state": ["The learned potential PET-OMat, first guess at the structure, which DFT may not use (4 atoms): 10 s on 4 vCPUs (AMD EPYC).", "r²SCAN single point, 10 runs: from 7 s (4 atoms, 576 k-points, light settings) to 17 s (8 atoms, 288 k-points, spin-polarised, light settings) on 4 vCPUs (AMD EPYC), summing to 2.0 min.", "r²SCAN relaxation (4 atoms, 756 k-points, 6 steps): 13 s on 4 vCPUs (AMD EPYC).", "r²SCAN relaxation (4 atoms, 4,224 k-points, 5 steps): 15 s on 16 vCPUs (AMD EPYC).", "r²SCAN single point with band energies (4 atoms, 882 k-points, bands at 654 k-points): 16 s on 4 vCPUs (AMD EPYC).", "Together these used 14 vCPU-minutes."]}}